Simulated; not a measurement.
{"formula": "C14H6BiClN2O4", "space_group": "P-1", "property": "Bader charges", "method": {"name": "r²SCAN+rVV10, with Bader's analysis of the density", "program": "our DFT code", "known_error": "In our tests on over 100 crystals, our DFT code's and VASP's mean charges of an element differed by 0.01 e in the median, and by about 0.3 e at most, in perchlorates, where our DFT code's match a calculation with all the electrons."}, "notes": ["Sites are numbered by element in the order of the structure's list, and are given only where an element's atoms differ by 0.05 e or more.", "A Bader charge is not an oxidation state: in a salt it's usually smaller, and in an alloy it also counts how the atoms share the space.", "Our own script averages the atoms' charges, and gives any maximum of the density on a bond between two like atoms of a non-metal or metalloid to those atoms.", "The values leave out spin–orbit coupling.", "The remaining notes are on the crystal's structure and ground state.", "The gap in r²SCAN+rVV10 is typically 20 to 30% too narrow, by our tests."], "structure": {"cell": {"a": 8.599, "b": 8.983, "c": 9.752, "alpha": 110.34, "beta": 115.43, "gamma": 92.33}, "sites": [["Bi", "2i", 0.1267, 0.3091, 0.0251], ["C", "2i", 0.1542, 0.9264, 0.9367], ["C", "2i", 0.1452, 0.548, 0.4615], ["C", "2i", 0.1688, 0.7132, 0.5278], ["C", "2i", 0.2663, 0.7147, 0.2567], ["C", "2i", 0.2675, 0.3002, 0.4667], ["C", "2i", 0.282, 0.4698, 0.5304], ["C", "2i", 0.3393, 0.0107, 0.0744], ["C", "2i", 0.3316, 0.8143, 0.6669], ["C", "2i", 0.3676, 0.9857, 0.7357], ["C", "2i", 0.4111, 0.2372, 0.5356], ["C", "2i", 0.4314, 0.6558, 0.3311], ["C", "2i", 0.4675, 0.9265, 0.136], ["C", "2i", 0.4449, 0.5671, 0.6682], ["C", "2i", 0.4692, 0.7407, 0.7374], ["O", "2i", 0.0582, 0.0134, 0.8751], ["O", "2i", 0.1063, 0.7767, 0.8939], ["O", "2i", 0.1308, 0.6012, 0.1369], ["O", "2i", 0.2648, 0.8596, 0.31], ["N", "2i", 0.3724, 0.1718, 0.1356], ["N", "2i", 0.4168, 0.4961, 0.2665], ["H", "2i", 0.0225, 0.4729, 0.3529], ["H", "2i", 0.0647, 0.7701, 0.4713], ["H", "2i", 0.1451, 0.2194, 0.3615], ["H", "2i", 0.2656, 0.0481, 0.687], ["H", "2i", 0.4045, 0.1075, 0.4865], ["H", "2i", 0.4351, 0.7945, 0.081], ["Cl", "2i", 0.2504, 0.3595, 0.8475]], "relaxed_in": "r²SCAN+rVV10", "starting_structure": "a measured one from the Crystallography Open Database"}, "values": {"mean_charges_e": {"Bi": 1.97, "C": 0.4, "O": -1.25, "N": -1.36, "H": 0.12, "Cl": -0.61}, "charges_of_unlike_sites_e": {"C1": 1.75, "C2": -0.03, "C3": -0.02, "C4": 1.75, "C5": -0.04, "C6": 0.0, "C7": 0.57, "C8": 0.01, "C9": -0.01, "C10": -0.02, "C11": 0.55, "C12": 0.01, "C13": 0.55, "C14": 0.55, "H1": 0.12, "H2": 0.09, "H3": 0.14, "H4": 0.11, "H5": 0.16, "H6": 0.12}, "mean_basin_volumes_Å3": {"Bi": 19.0, "C": 8.9, "O": 16.2, "N": 13.0, "H": 5.9, "Cl": 34.7}}, "ground_state": {"method": "r²SCAN+rVV10", "program": "our DFT code", "energy_above_hull_meV_per_atom": 195, "magnetic_order": "none"}, "notes_on_the_results": {"notes": ["The basins leave out 2% of the cell, where the density is under 0.001 electrons per bohr³.", "The remaining notes are on the crystal's structure and ground state.", "Its volume ends 7% smaller than in the measured structure from which it began. The calculation leaves out thermal and zero-point expansion."]}, "run_times": {"this_property": ["Our DFT code, r²SCAN+rVV10 single point with Bader charges (56 atoms, 72 k-points): 45 s on 16 vCPUs (AMD EPYC)."]}}